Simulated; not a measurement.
{"film": "amorphous In–Ga oxide (In:Ga = 1:2)", "defect": "an oxygen vacancy", "method": "Plane-wave PAW DFT in VASP 6.6.1, with the potentials In_d, Ga_d_GW, Zn, O and H, at 450 eV, in a periodic amorphous cell of about 72 metal atoms, made self-consistent at the one k-point (¼, ¼, ¼). Each run begins with a rough one in PBEsol, which in a charged cell gives a BRMIX warning, as it starts from neutral atoms. Every run is a single point at a structure that r²SCAN relaxed in our DFT code, in a cell that a learned potential had quenched. A defect's structure is a minimum from a search about one site. It needn't be the lowest there, nor its charge the stable one. The cell has one defect for about 100 O, and a uniform background cancels any charge. Its O are matched to the perfect film's by the least movement, which also names any vacant site, and a distance from the defect is from the nearest of that site and its H. r²SCAN and LAK are meta-GGAs, and HSE06 is a screened hybrid. A shift is a core electron's binding energy, as XPS sees it, less its element's mean in the perfect cell. An initial-state shift has no hole, and is that of the depth of r²SCAN's 1s level, for the metals too. A shift with the hole comes from the cost in total energy of taking an electron from one atom's O 1s, In 3d, Ga 2p or Zn 2p shell and out of the cell, while the valence electrons relax, without spin, and the atoms and the other core electrons are held. That cost less the 1s level's depth is set against its mean over eight O, or two atoms of that metal, drawn at random from the perfect cell, and the difference is added to the initial-state shift. A defect's cell is aligned with the perfect one on the levels of the half of the atoms that lie furthest from the defect. The atoms described are any hydroxyl's O, the nearest metal to any H on metal and, where electrons are trapped, the nearby metal or pair of metals whose spheres gain most s electrons in r²SCAN. Beside an H, those must also match the metals that hold the electrons in our DFT code. If that leaves no O or no metal, the most changed one is added, which is that within 4 Å whose 1s level the defect moves most, up or down. In, Ga and Zn count as bonded to O within 2.65, 2.35 and 2.5 Å, and to H within 2.45, 2.2 and 2.25, and H to O within 1.3.", "film's_making": "The film is modelled by 8 cubic, periodic and stoichiometric cells of 180 atoms, with no surface and no hydrogen of their own. A learned potential cooled each from a melt, at 10 K/ps from 1,900 to 700 K, at no pressure. r²SCAN relaxed the cells to zero pressure, though a cube keeps a shear stress of about 1 GPa, and aged them: it put a vacancy (neutral, and +2) or a proton at each O, or a hydride beside each metal atom, relaxed, undid that and relaxed again, and kept any form that was over 0.04 eV lower with no O–O or metal–metal bond. A wider search can still find lower ones. A sputtered or ALD film isn't made so, and its structure may differ.", "known_errors": "An initial-state shift can have the wrong sign beside a defect: in our first 450 or so defects, r²SCAN's hole added 0.4 to 1.0 eV at a hydroxyl, and took 0.3 to 1.0 eV from a metal with trapped electrons, 0.2 ± 0.1 from a hydride's metal and 0.1 ± 0.2 from an O beside a vacancy. Beside a charged defect that was alone, with no free carriers, the shifts would be roughly 0.2 eV higher for each positive charge and lower for each negative one, which can be 100% of them, and that isn't added. The few drawn atoms leave the zero of the shifts with a hole unsure by about 0.04 eV, or 8% of a shift of 0.5 eV. In five defects' cells, a cutoff of 600 eV or four k-points moved r²SCAN's shifts by at most 0.01 eV, or 2% of their mean size. Between gases, such shifts were within about 5% of those of PySCF with all electrons, though each metal had only two or three gases. No larger cell was tried, and no second code has repeated a film.", "lab_check": "Against hydroxyls' measured O 1s shifts in eight crystalline hydroxides and oxyhydroxides, r²SCAN's were 14% (0.16 eV) off on average, mostly too small, which passes our bar of 25%. LAK's and HSE06's were 12% off. In amorphous InGaZnO₄, ZnGa₂O₄ and ZnAl₂O₄, seven separations of O 1s from a metal's line, less the same in that metal's own oxide, were 92% (0.23 eV) off in r²SCAN, which misses that bar, though the sources themselves scatter by 0.1 to 0.3 eV. The shifts of metal–metal bonds in GaSe and InSe had the right sign and were 33% too small, but are too few for a test. No shift at a vacancy or a hydride was checked.", "series": "XPS shifts: oxygen vacancies in amorphous In–Ga oxide (In:Ga = 1:2)", "cell": {"name": "cell 8, site 147", "atoms_with_no_defect": "In24 Ga48 O108", "side_Å": 13.18, "film's_density_g/cm³": 5.82}, "charge": "0", "metals_about_the_vacant_site_in_the_perfect_film": "InGa2", "atoms_within_4_Å_of_the_defect_or_described_below,_by_their_numbers_in_this_cell,_xyz_in_Å": "the vacant site: 0.00 0.00 0.00; O 117: 1.43 0.69 0.11; Ga 49: -0.15 1.54 -0.71; In 13: -1.74 -0.54 -0.01; Ga 29: 2.07 -0.87 0.85; O 142: -2.03 0.78 1.70; O 80: 1.18 -2.45 0.97; O 108: -0.34 2.92 0.57; O 100: 1.00 2.03 -2.10; O 98: -1.46 -2.25 -1.55; O 139: -1.60 2.02 -1.94; O 159: 1.57 -1.47 -2.42; O 136: -2.13 -1.95 1.54; Ga 27: 2.72 1.76 0.90; Ga 50: -1.24 2.33 2.11; O 168: 2.69 0.31 2.30; In 22: 0.55 -3.21 -1.63; O 76: 0.30 -1.04 3.60; O 171: -3.70 0.31 -0.72; O 92: 3.65 -1.04 -0.12; Ga 34: 1.27 0.54 3.58; O 130: 0.10 1.95 3.43; Ga 54: 2.46 1.28 -2.85", "about_this_form": ["In r²SCAN this form's highest filled level lies over the conduction edge or within 0.3 eV of it, so in a larger cell the band may take its electrons."], "atoms": [{"line": "O 1s of atom 92", "is": "the most changed O within 4 Å", "neighbours_(and_how_many_O_each_metal_has)": "Ga at 1.86 Å (4 O), Ga at 1.90 Å (5 O), In at 2.07 Å (5 O)", "from_the_defect_Å": 3.8, "in_the_perfect_film": "Ga at 1.88 Å (5 O), Ga at 1.92 Å (5 O), In at 2.06 Å (5 O)", "moved_from_there_Å": 0.13, "initial-state_shift_in_r²SCAN_eV": 0.27, "of_which_the_change_from_the_perfect_film_eV": 0.41, "shift_with_the_hole_eV": {"r²SCAN": 0.28, "LAK": 0.27, "HSE06": 0.29}}, {"line": "In 3d of atom 13", "is": "a metal with a share of the trapped electrons", "neighbours": "O at 2.14, 2.18, 2.25 and 2.31 Å; nearest metal Ga at 2.71 Å", "from_the_defect_Å": 1.82, "in_the_perfect_film": "O at 2.09, 2.10, 2.15, 2.16 and 2.19 Å; nearest metal Ga at 3.21 Å", "moved_from_there_Å": 0.26, "s_electrons_gained_in_r²SCAN": 0.18, "initial-state_shift_in_r²SCAN_eV": -0.35, "of_which_the_change_from_the_perfect_film_eV": -0.04, "shift_with_the_hole_eV": {"r²SCAN": -1.12, "LAK": -1.15, "HSE06": -1.26}}, {"line": "Ga 2p of atom 49", "is": "a metal with a share of the trapped electrons", "neighbours": "O at 1.87, 1.89, 1.96 and 1.98 Å; nearest metal In at 2.71 Å", "from_the_defect_Å": 1.7, "in_the_perfect_film": "O at 1.86, 1.86, 1.90, 1.95 and 2.06 Å; nearest metal Ga at 2.98 Å", "moved_from_there_Å": 0.36, "s_electrons_gained_in_r²SCAN": 0.05, "initial-state_shift_in_r²SCAN_eV": -0.39, "of_which_the_change_from_the_perfect_film_eV": 0.07, "shift_with_the_hole_eV": {"r²SCAN": -1.08, "LAK": -1.15, "HSE06": -1.2}}], "other_atoms_within_4_Å": {"columns": "the atom (and its neighbours), its distance from the defect in Å, its initial-state shift in r²SCAN, and the change in that from the perfect film, in eV", "rows": ["O 117 (Ga3, was Ga4) 1.59 0.07 0.34", "Ga 29 (4 O, was 5 O) 2.40 0.65 0.38", "O 142 (In2Ga) 2.76 -0.71 -0.20", "O 80 (InGa2, was In2Ga2) 2.89 0.61 0.27", "O 108 (Ga3) 2.99 -0.32 -0.33", "O 100 (InGa2) 3.09 -0.57 0.18", "O 98 (In3Ga) 3.09 0.14 -0.08", "O 139 (InGa2) 3.22 -0.56 -0.20", "O 159 (InGa2) 3.24 0.11 0.04", "O 136 (In2Ga) 3.27 -0.36 -0.03", "Ga 27 (4 O) 3.36 0.18 0.30", "Ga 50 (4 O) 3.38 -0.32 -0.16", "O 168 (InGa3, was Ga3) 3.55 1.01 0.40", "In 22 (5 O, was 6 O) 3.64 0.61 0.04", "O 76 (InGa2) 3.76 0.60 0.03", "O 171 (InGa2) 3.78 -0.34 -0.21", "Ga 34 (4 O) 3.83 0.63 0.17", "O 130 (Ga3) 3.94 0.49 -0.08", "Ga 54 (4 O, was 5 O) 3.98 0.11 0.16"]}, "initial-state_shifts_in_r²SCAN_of_the_cell's_107_O": {"mean_change_from_the_perfect_film_of_the_14_within_4_Å_eV": 0.04, "greatest_eV": {"here": 1.01, "at_the_same_sites_in_the_perfect_film": 0.97}, "number_over_+0.8_eV": {"here": 3, "at_the_same_sites_in_the_perfect_film": 3}}, "mean_seconds_for_one_hole_on_16_vCPUs,_with_the_last_two_starting_from_r²SCAN's_orbitals": {"the start in PBEsol": 283, "r²SCAN": 432, "LAK": 557, "HSE06": 2872}, "run_times": ["r²SCAN ground state, with core levels and field gradients, in VASP, 2 runs (179 to 180 atoms): 848 to 852 s each on 16 vCPUs (AMD EPYC).", "single points with a core hole in r²SCAN, then LAK, then HSE06, in VASP, 3 runs (179 atoms): 3,987 to 4,398 s each on 16 vCPUs (AMD EPYC).", "LAK ground state, with core levels and field gradients, in VASP (179 atoms): 1,096 s on 16 vCPUs (AMD EPYC).", "HSE06 ground state, with core levels and field gradients, in VASP (179 atoms): 4,250 s on 16 vCPUs (AMD EPYC)."]}